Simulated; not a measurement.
{"material": "amorphous Al₉₅Si₅ oxynitride with 10% N", "family": "amorphous high-κ oxides", "design": {"base": "Al", "second": "Si", "second_percent": 5, "third": null, "third_percent": 0, "fourth": null, "fourth_percent": 0, "nitrogen": 10}, "nominal_atomic_percent": {"Al": 38.74, "N": 5.92, "O": 53.3, "Si": 2.04}, "method": "One cell of this glass, which learned potentials quenched from the melt and DFT then relaxed. One cell's values scatter about the glass's. Springs kept the hot anions from pairing. So fast a quench leaves more disorder than a real glass has, and the composition may really crystallise or unmix. VASP then calculated the cells in r²SCAN+rVV10 at one k-point, without spin. A cell counts as relaxed if no force is over 0.15 eV/Å. A learned potential proposes how the ions follow a strain or a field, and directions in which it slides are pinned. That can leave one cell's modulus a fifth too high. The moduli are Voigt's averages, an upper bound. Neighbours are counted within 1.32 times the cation's usual distance to its three nearest anions, and their means are over the cations. The mean bond length averages each kind of bond's median. The formation energy is from the elements' crystals and molecules, whose runs had their own cutoff and k-meshes, with no correction. The electrons' responses are plain r²SCAN's. The spectrum is of independent electrons on a finer mesh, with the empty bands raised by HSE06's shift. Tauc's line is fitted where α is 30,000 to 200,000 per cm, and no gap is given where it ends well below the cells' lowest transitions. The index is at 633 nm, from ε∞ in a finite field, with that spectrum's dispersion.", "check_against_measurements": {"summary": "Against measurements on dense films and bulk glasses of oxides and oxynitrides, this method's mean error, and its root-mean-square error in a change, were: density 1% low and 5% (45 cases); Young's modulus 18% low and 21% (29 cases); index 1% high and 3% (34 cases); dielectric constant κ 3% low and 37% (76 cases); Tauc gap 13% low and 23% (31 cases, and 1 with no value). Over amorphous materials of all sorts, they were 1% high and 2% for 50 bond lengths, and 1% high and 13% for 53 coordination numbers. No formation energy or thermal conductivity was compared.", "properties": {"density": {"bar": "met", "least_change_taken_as_resolved": "12%"}, "Young's modulus": {"bar": "missed, with an error in a change of 21% (23% among films), against a bar of 11% and 64% for predicting no change", "least_change_taken_as_resolved": "26%"}, "refractive index": {"bar": "missed, with an error in a change of 4.1% among films, against a bar of 3.5% and 19% for predicting no change", "least_change_taken_as_resolved": "7%"}, "dielectric constant κ": {"bar": "missed, with an error in a change of 37% (45% among films), against a bar of 15% and 90% for predicting no change", "least_change_taken_as_resolved": "57%"}, "Tauc gap": {"bar": "missed, with an error in a change of 23%, against a bar of 9% and 39% for predicting no change", "least_change_taken_as_resolved": "26%"}, "mean bond length": {"bar": "missed, with an error in a change of 2.7% among films, against a bar of 2% and 22% for predicting no change", "least_change_taken_as_resolved": "4%"}, "mean coordination number": {"bar": "missed, with an error in a change of 13% (15% among films), against a bar of 10% and 69% for predicting no change", "least_change_taken_as_resolved": "17%"}}}, "atoms_in_the_cell": {"Al": 40, "N": 6, "O": 55, "Si": 2}, "density_g_per_cm3": 3.099, "youngs_modulus_gpa": 156.87, "mean_coordination": 4.476, "mean_bond_length_angstrom": 1.812, "formation_energy_ev_per_atom": -2.977, "static_dielectric_constant": 8.452, "refractive_index": 1.707, "tauc_gap_ev": 5.156, "bulk_modulus_gpa": 115.932, "shear_modulus_gpa": 61.543, "electronic_dielectric_constant": 2.865, "hse06_gap_between_levels_at_gamma_ev": 5.115, "failures": [], "structure_from_the_learned_potential": {"cubic_cell_side_angstrom": 10.412, "positions_angstrom": {"Al": [[9.114, 1.761, 6.112], [6.407, 2.67, 1.514], [0.895, 7.779, 6.068], [4.13, 3.634, 3.738], [7.649, 7.791, 2.676], [5.629, 9.616, 8.4], [0.456, 2.877, 0.798], [4.824, 6.897, 10.332], [0.534, 4.242, 6.015], [1.503, 0.152, 1.579], [0.963, 2.056, 3.9], [4.146, 9.465, 0.258], [2.543, 10.058, 4.684], [5.764, 5.458, 1.944], [6.743, 10.303, 0.768], [3.535, 7.106, 5.101], [3.559, 5.611, 7.671], [2.906, 8.23, 8.321], [1.063, 6.309, 9.618], [8.783, 5.108, 1.984], [7.146, 1.983, 8.802], [9.049, 3.866, 9.547], [6.134, 5.815, 4.78], [5.962, 4.422, 9.457], [2.574, 0.558, 9.156], [5.516, 9.049, 4.882], [1.346, 5.209, 3.65], [5.22, 3.515, 6.668], [4.89, 1.014, 6.018], [9.213, 6.294, 4.644], [7.641, 0.339, 3.668], [1.936, 3.454, 8.83], [9.212, 1.201, 1.729], [4.306, 0.87, 2.803], [10.401, 9.067, 3.461], [7.938, 4.547, 6.869], [1.747, 1.574, 6.898], [9.962, 1.251, 9.162], [7.445, 7.508, 0.088], [2.266, 7.48, 1.934]], "N": [[4.398, 5.174, 0.692], [3.82, 9.709, 8.792], [7.39, 1.199, 1.991], [0.217, 0.965, 0.555], [2.333, 0.843, 3.218], [7.562, 3.951, 8.499]], "O": [[7.141, 4.271, 1.895], [2.972, 2.09, 8.474], [5.597, 9.762, 6.591], [5.174, 0.45, 4.317], [1.318, 3.688, 4.552], [7.609, 6.107, 3.92], [2.12, 3.465, 0.358], [8.496, 6.215, 6.575], [10.008, 5.302, 3.283], [9.905, 5.873, 8.83], [6.986, 9.088, 3.842], [8.776, 1.337, 7.78], [9.718, 4.292, 0.728], [2.695, 4.279, 2.709], [6.462, 4.53, 5.924], [4.741, 4.392, 8.113], [1.001, 0.569, 8.235], [9.304, 7.836, 3.819], [2.148, 5.21, 8.716], [1.516, 7.914, 9.304], [8.526, 6.696, 1.35], [6.426, 6.049, 9.997], [7.799, 8.978, 1.17], [5.077, 10.331, 1.499], [2.338, 6.721, 3.587], [5.096, 5.079, 3.569], [0.499, 6.025, 5.501], [5.826, 1.969, 7.264], [3.508, 5.495, 5.923], [5.974, 2.809, 10.218], [5.73, 8.52, 9.993], [3.596, 7.922, 0.913], [4.108, 6.961, 8.639], [8.543, 2.12, 10.106], [1.042, 9.092, 4.878], [5.359, 7.273, 5.281], [4.335, 2.827, 5.3], [1.154, 8.856, 2.105], [6.082, 7.152, 1.942], [9.277, 3.65, 6.116], [0.419, 1.449, 5.537], [2.551, 7.765, 6.614], [3.035, 0.635, 6.081], [6.625, 0.328, 9.392], [3.73, 8.797, 4.393], [0.231, 3.033, 9.234], [4.841, 2.546, 2.503], [9.473, 0.076, 3.137], [7.883, 1.321, 5.04], [10.075, 8.101, 7.172], [8.105, 7.823, 8.875], [2.8, 0.243, 0.468], [1.523, 3.352, 7.074], [1.718, 5.985, 0.971], [10.333, 2.515, 2.534]], "Si": [[2.877, 4.703, 1.116], [9.114, 7.065, 7.923]]}}, "structure_relaxed_by_dft": {"cubic_cell_side_angstrom": 10.4, "positions_angstrom": {"Al": [[9.11, 1.76, 6.107], [6.391, 2.663, 1.521], [0.889, 7.781, 6.061], [4.114, 3.63, 3.743], [7.643, 7.773, 2.676], [5.636, 9.593, 8.394], [0.453, 2.87, 0.786], [4.823, 6.889, 10.33], [0.537, 4.246, 6.007], [1.501, 0.152, 1.577], [0.964, 2.055, 3.889], [4.141, 9.447, 0.256], [2.542, 10.041, 4.68], [5.762, 5.451, 1.948], [6.728, 10.282, 0.772], [3.533, 7.093, 5.093], [3.551, 5.604, 7.671], [2.902, 8.225, 8.308], [1.049, 6.314, 9.611], [8.779, 5.098, 1.977], [7.136, 1.977, 8.796], [9.035, 3.851, 9.537], [6.126, 5.803, 4.783], [5.945, 4.416, 9.461], [2.583, 0.558, 9.144], [5.513, 9.037, 4.876], [1.345, 5.196, 3.63], [5.207, 3.512, 6.67], [4.891, 1.012, 6.018], [9.195, 6.288, 4.637], [7.637, 0.336, 3.662], [1.936, 3.453, 8.816], [9.185, 1.208, 1.693], [4.304, 0.87, 2.801], [10.383, 9.064, 3.455], [7.929, 4.543, 6.864], [1.755, 1.576, 6.882], [9.965, 1.243, 9.15], [7.431, 7.501, 0.09], [2.263, 7.473, 1.942]], "N": [[4.402, 5.157, 0.687], [3.827, 9.699, 8.778], [7.369, 1.192, 1.998], [0.222, 0.96, 0.545], [2.334, 0.844, 3.214], [7.548, 3.942, 8.497]], "O": [[7.138, 4.262, 1.892], [2.978, 2.093, 8.468], [5.611, 9.747, 6.587], [5.164, 0.445, 4.316], [1.318, 3.686, 4.544], [7.592, 6.103, 3.905], [2.117, 3.459, 0.347], [8.474, 6.216, 6.553], [9.991, 5.286, 3.285], [9.886, 5.889, 8.808], [6.98, 9.073, 3.838], [8.769, 1.346, 7.778], [9.717, 4.299, 0.716], [2.691, 4.267, 2.7], [6.452, 4.523, 5.927], [4.732, 4.386, 8.115], [1.014, 0.571, 8.22], [9.29, 7.826, 3.805], [2.138, 5.211, 8.717], [1.511, 7.915, 9.287], [8.514, 6.683, 1.341], [6.422, 6.04, 9.993], [7.795, 8.966, 1.172], [5.065, 10.312, 1.5], [2.338, 6.703, 3.584], [5.086, 5.071, 3.568], [0.492, 6.029, 5.503], [5.826, 1.968, 7.262], [3.507, 5.484, 5.921], [5.97, 2.8, 10.212], [5.727, 8.511, 9.989], [3.595, 7.907, 0.924], [4.101, 6.953, 8.638], [8.543, 2.112, 10.117], [1.038, 9.087, 4.87], [5.357, 7.264, 5.284], [4.333, 2.816, 5.302], [1.155, 8.847, 2.11], [6.073, 7.146, 1.93], [9.27, 3.646, 6.115], [0.425, 1.45, 5.529], [2.549, 7.761, 6.602], [3.038, 0.625, 6.077], [6.624, 0.324, 9.385], [3.726, 8.78, 4.382], [0.228, 3.029, 9.214], [4.834, 2.547, 2.51], [9.457, 0.08, 3.113], [7.88, 1.322, 5.03], [10.046, 8.116, 7.151], [8.059, 7.817, 8.848], [2.795, 0.233, 0.464], [1.529, 3.353, 7.061], [1.716, 5.981, 0.972], [10.326, 2.515, 2.52]], "Si": [[2.874, 4.696, 1.107], [9.089, 7.076, 7.9]]}}, "run_times": ["melt and quench on the learned potential PET-MAD-S 1.6 (with VASP's single points, to correct its pressure), 6 runs (98 to 103 atoms): 5,340 to 6,375 s each on 4 vCPUs (AMD EPYC).", "r²SCAN+rVV10 relaxation in VASP, 6 runs (98 to 103 atoms): 169 to 794 s each on 16 vCPUs (AMD EPYC, Intel Xeon).", "r²SCAN response to a field in VASP, 4 runs (98 to 103 atoms): 438 to 666 s each on 16 vCPUs (AMD EPYC, Intel Xeon).", "r²SCAN+rVV10 force constants in VASP, 4 runs (98 to 103 atoms): 441 to 677 s each on 16 vCPUs (AMD EPYC, Intel Xeon).", "r²SCAN+rVV10 elastic constants in VASP, 6 runs (98 to 103 atoms): 648 to 967 s each on 16 vCPUs (AMD EPYC, Intel Xeon).", "HSE06 levels in VASP, 4 runs (98 to 103 atoms): 62 to 143 s each on 16 vCPUs (Intel Xeon).", "r²SCAN optical spectrum in VASP, 4 runs (98 to 103 atoms): 359 to 631 s each on 16 vCPUs (AMD EPYC, Intel Xeon)."]}